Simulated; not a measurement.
{"compound": "Cd2(C12H28NP2Se2)2(Me)2", "formula": "C26H62Cd2N2P4Se4", "g_per_mol": 1067.4, "ligands_with_charges_guessed_from_their_bond_lengths": {"C12H28NP2Se2": "CC(C)P(=[Se])(N=P([Se-])(C(C)C)C(C)C)C(C)C, bound by 2 Se to 2 metal atoms", "Me": "[CH3-], bound by 1 C"}, "crystal": "The start is a measured structure (at 160 K, Afzaal et al., 2003, doi:10.1039/b300608p; COD 7204599). As it's used here, it's in P-1 and is made of molecules, with 1 C26H62Cd2N2P4Se4 in a primitive cell.", "method": "Plane-wave PAW DFT in VASP 6.6.1, at 520 eV, without spin–orbit coupling. rev-vdW-DF2 relaxed the crystal, with its cell and in its starting symmetry unless a mode at Γ proved clearly unstable, and the free molecule. r²SCAN-D4, r²SCAN+rVV10 and, in all but the dearest crystals, PBE0-D4 are single points on those structures. The compound is taken to stay this crystal and to evaporate whole: melting, other crystal forms, the loss of a ligand and decomposition weren't calculated, so a value doesn't show that it can be sublimed. Each molecule is in a cube that keeps it over 9 Å from its images, with a dipole correction. The crystal's k-mesh is 2×2×2 for its energies, in a primitive cell of 9.6×10.1×11.1 Å. PBE0's exact exchange is cut off at 7 Å in both phases. No other size of molecule was tried in the vapour. Every method shares rev-vdW-DF2's harmonic vibrations. The crystal has no thermal expansion or disorder, which overstates the entropy of sublimation and the pressure. The gas is ideal, with one conformer and any mirror image. Above its melting point the real pressure is the liquid's, which is lower. The vibrations come from finite differences, of 0.007 Å in the gas and 0.015 Å in the crystal, in a cell of 200 atoms at one k-point, with Phonopy and no dipole–dipole correction. Imaginary modes count as real, and none as under 8 cm⁻¹. By our own approximation, each group that can turn has a weak further spring, so that its entropy tends to a free rotor's and doesn't grow without limit.", "known_errors": ["In a check against measurements, rev-vdW-DF2 met our marks for enthalpies and temperatures, but missed our mark for changes between like compounds. They're mostly halides, carbonyls, cyclopentadienyls and β-diketonates, with no amide or alkoxide. Some vibrations, single points and gases' shapes were redone after its first scores.", "On 69 measured crystals the enthalpy's mean error was 13% in rev-vdW-DF2, 13% in r²SCAN-D4, 19% in r²SCAN+rVV10 and 11% in PBE0-D4, with biases of +8%, +3%, +17% and +3%. Part of that is the measurements', as two of one compound differ by 13% on average, in the 39 that have several. In rev-vdW-DF2 the change between 92 like pairs was off by 14 kJ/mol (81% of its mean size), with the right sign in 40 of the 53 changes of 10 kJ/mol or more.", "On 29, the kelvins at which a measured pressure is reached were off by 8%, 12%, 8% and 12%, in that order of methods, and the pressures by a mean 1.0, 1.6, 1.0 and 1.7 powers of ten. For the 16 metal-organics, hypothetical packings included, log10 of the calculated pressure over the measured one averaged +1.2, +1.9, +0.1 and +2.4, and 9 M(acac)3's entropies of sublimation were 12 to 20% too high, which r²SCAN+rVV10's high enthalpies offset.", "Hypothetical packings were off by 24% in 25 enthalpies and 15% in 6 temperatures, in rev-vdW-DF2. The worst temperature, ZrBr4's, was off by -44%.", "A second DFT program, our DFT code, repeated 44 early crystals' static energies on the same structures. It differed by a mean 1.5% in r²SCAN+rVV10, but was always lower in rev-vdW-DF2: by 4 to 7% for compounds with carbon, and by up to 18% for halides.", "In small crystals, 680 eV (six tested) or finer grids (five) moved the static energies by 0.6% at most. Another 3 Å on the least vacuum and the mesh's least repeat (eleven) moved them by up to 0.3%, or 2% in SbI3. A larger cell for the vibrations moved six crystals' entropies by up to 1.6%, and their lowest optical modes by up to 7%, but in 39 whose first cell had forces of over 0.04 eV/Å it moved the entropy by up to 6%, and in 17 of those a low mode by 10 to 58%. ", "For a random 30 early molecules of over 35 atoms, a longer search of the gas's shapes, from another seed, gained at most 0.6 kJ/mol (0.3% of the static energy). "], "spin": {"net_unpaired_electrons": "0", "about": "No other spin of the crystal's own molecule was calculated. The monomer's spin was chosen separately."}, "sublimation": [{"change": "Cd2(C12H28NP2Se2)2(Me)2, crystal → Cd2(C12H28NP2Se2)2(Me)2, gas", "static_energy_kJ_per_mol": {"rev-vdW-DF2": 244.0, "r²SCAN-D4": 215.0, "r²SCAN+rVV10": 247.3, "PBE0-D4": 209.7, "range": "37.6 kJ/mol, 16% of their mean size"}, "enthalpy_at_298_K_kJ_per_mol": {"rev-vdW-DF2": 241.0, "r²SCAN-D4": 212.0, "r²SCAN+rVV10": 244.3, "PBE0-D4": 206.8, "range": "37.5 kJ/mol, 17% of their mean size"}, "entropy_at_298_K_and_1_bar_J_per_mol_K": 300, "zero_point_change_kJ_per_mol": -3.8}, {"change": "1/2 Cd2(C12H28NP2Se2)2(Me)2, crystal → CdC13H31NP2Se2 (the monomer), gas", "static_energy_kJ_per_mol": {"rev-vdW-DF2": 150.9, "r²SCAN-D4": 140.2, "r²SCAN+rVV10": 158.2, "PBE0-D4": 137.8, "range": "20.4 kJ/mol, 14% of their mean size"}, "enthalpy_at_298_K_kJ_per_mol": {"rev-vdW-DF2": 146.7, "r²SCAN-D4": 136.0, "r²SCAN+rVV10": 154.0, "PBE0-D4": 133.6, "range": "20.4 kJ/mol, 14% of their mean size"}, "entropy_at_298_K_and_1_bar_J_per_mol_K": 251, "zero_point_change_kJ_per_mol": -3.0}], "vapour_pressure_over_the_crystal": {"°C": [25, 150, 200, 250], "log10_Pa": {"rev-vdW-DF2": [0.0], "r²SCAN-D4": [-5.7, 1.3, 3.0, 4.4], "r²SCAN+rVV10": [-8.8, -0.9, 1.1, 2.6], "PBE0-D4": [-5.3, 1.6, 3.3, 4.7]}, "K_at_which_it_is_133_Pa_(1_Torr)": {"rev-vdW-DF2": 481, "r²SCAN-D4": 446, "r²SCAN+rVV10": 506, "PBE0-D4": 438, "range": "68 K, 15% of their mean size"}, "share_of_the_molecules_there": {"Cd2(C12H28NP2Se2)2(Me)2": {"rev-vdW-DF2": 2.1e-08, "r²SCAN-D4": 4.4e-07, "r²SCAN+rVV10": 1.7e-07, "PBE0-D4": 6.6e-07}, "CdC13H31NP2Se2 (the monomer)": {"rev-vdW-DF2": 1.0, "r²SCAN-D4": 1.0, "r²SCAN+rVV10": 1.0, "PBE0-D4": 1.0}}}, "parts_of_the_first_static_energy_kJ_per_mol": {"parting_the_rigid_molecules_in_rev-vdW-DF2": 253.5, "their_relaxing_in_the_gas_in_rev-vdW-DF2": -9.5, "the_D4_term_of_r²SCAN-D4": 144.4, "the_D4_term_of_PBE0-D4": 230.5}, "in_rev-vdW-DF2": {"mean_bonds_Å": {"measured": {"Cd–Se": 2.769, "Cd–C": 2.156}, "relaxed_crystal": {"Cd–Se": 2.801, "Cd–C": 2.191}, "gas": {"Cd–Se": 2.792, "Cd–C": 2.186}}, "crystal": {"density_g_per_cm3": 1.83, "short_contacts_between_molecules_Å": {"C···H": 2.74, "H···H": 2.23, "C···C": 3.57}, "lowest_optical_modes_at_Γ_cm-1": "32 33 38 40 43 45 51 53 57 60 61 63", "space_group": "P-1", "hall_symbol": "-P 1", "cell_Å_and_degrees": [9.603, 10.083, 11.098, 76.592, 80.913, 68.419], "fractional_sites": "Cd 0.8859 0.5308 0.6623; Se 0.9191 0.2661 0.8096; Se 0.1669 0.5403 0.5611; P 0.1563 0.1288 0.7776; P 0.3144 0.3506 0.6891; N 0.2787 0.2043 0.7230; C 0.1277 0.0950 0.5428; C 0.0831 0.9045 0.7228; C 0.3654 0.8896 0.9126; C 0.2138 0.0965 0.0226; C 0.5125 0.2540 0.4906; C 0.6163 0.1855 0.6989; C 0.1613 0.4823 0.8916; C 0.4074 0.5204 0.8099; C 0.1715 0.0073 0.6716; C 0.2124 0.0088 0.9278; C 0.5054 0.3039 0.6119; C 0.3194 0.4166 0.8306; C 0.7329 0.7113 0.7493; H 0.1531 0.0217 0.4762; H 0.1890 0.1712 0.5075; H 0.0062 0.1578 0.5452; H 0.1162 0.8379 0.8145; H 0.1013 0.8297 0.6587; H 0.9619 0.9665 0.7321; H 0.4545 0.9366 0.8779; H 0.3673 0.8199 0.8490; H 0.3936 0.8189 0.0039; H 0.2346 0.0249 0.1141; H 0.1065 0.1859 0.0320; H 0.3046 0.1425 0.9963; H 0.6278 0.2312 0.4460; H 0.4347 0.3363 0.4252; H 0.4855 0.1534 0.5090; H 0.5910 0.0841 0.7182; H 0.6157 0.2167 0.7876; H 0.7313 0.1647 0.6541; H 0.1691 0.5023 0.9835; H 0.0948 0.4107 0.9045; H 0.0995 0.5870 0.8345; H 0.3551 0.6199 0.7429; H 0.5259 0.4719 0.7764; H 0.4056 0.5527 0.8988; H 0.2935 0.9449 0.6655; H 0.1249 0.9585 0.9600; H 0.5330 0.4046 0.5914; H 0.3797 0.3142 0.8922; H 0.6682 0.6694 0.8303; H 0.6549 0.7942 0.6845; H 0.8017 0.7610 0.7809"}, "gas": {"Cd2(C12H28NP2Se2)2(Me)2": {"search": "The learned potential OrbMol-v2 relaxed 40 shaken starts, with any groups turned, and no other isomer tried. DFT relaxed the shape that it has in the crystal's start, and the potential's lowest. They ended within 0.3 kJ/mol.", "ligand_atoms_at_bonding_distance": "Cd has 1 C and 3 Se (×2)", "dipole_D": 0.0, "symmetry_within_0.3_Å": {"symmetry_number": 1}, "lowest_modes_cm-1": "19 21 23 24 26 36 36 42 46 51 51 56", "structure_Å": "Cd 0.834 -1.540 1.077; Cd -0.834 1.540 -1.077; Se -0.899 -2.047 3.111; Se 0.899 2.047 -3.111; Se -0.589 -1.345 -1.273; Se 0.589 1.345 1.273; P -2.907 -2.123 2.222; P 2.907 2.123 -2.222; P -2.372 -2.583 -0.744; P 2.372 2.583 0.744; N -3.090 -2.404 0.658; N 3.090 2.404 -0.658; C -3.076 0.623 1.928; C -3.969 -0.311 4.102; C -5.324 -3.437 2.742; C -3.214 -4.823 2.828; C 3.076 -0.623 -1.928; C 3.969 0.311 -4.102; C 3.214 4.823 -2.828; C 5.324 3.437 -2.742; C -4.163 -0.801 -1.888; C -4.811 -3.244 -1.919; C -0.687 -4.702 -0.047; C -1.501 -4.673 -2.440; C 4.163 0.801 1.888; C 4.811 3.244 1.919; C 0.687 4.702 0.047; C 1.501 4.673 2.440; C -3.794 -0.547 2.600; C -3.836 -3.454 3.112; C 3.794 0.547 -2.600; C 3.836 3.454 -3.112; C -3.656 -2.239 -2.022; C -1.844 -4.342 -0.984; C 3.656 2.239 2.022; C 1.844 4.342 0.984; C 2.737 -2.591 1.299; C -2.737 2.591 -1.299; H -3.685 1.538 2.006; H -2.892 0.429 0.861; H -2.108 0.813 2.417; H -4.573 -1.091 4.589; H -4.473 0.655 4.268; H -2.988 -0.271 4.601; H -5.453 -3.584 1.658; H -5.823 -2.499 3.024; H -5.843 -4.260 3.260; H -3.737 -5.598 3.410; H -2.148 -4.847 3.096; H -3.314 -5.078 1.760; H 3.685 -1.538 -2.006; H 2.892 -0.429 -0.861; H 2.108 -0.813 -2.417; H 4.573 1.091 -4.589; H 4.473 -0.655 -4.268; H 2.988 0.271 -4.601; H 3.737 5.598 -3.410; H 2.148 4.847 -3.096; H 3.314 5.078 -1.760; H 5.453 3.584 -1.658; H 5.823 2.499 -3.024; H 5.843 4.260 -3.260; H -4.911 -0.596 -2.671; H -3.352 -0.066 -1.989; H -4.644 -0.652 -0.908; H -5.290 -3.176 -0.929; H -4.489 -4.284 -2.076; H -5.571 -3.010 -2.681; H -0.536 -5.794 -0.047; H -0.868 -4.381 0.990; H 0.247 -4.232 -0.391; H -0.668 -4.045 -2.793; H -2.352 -4.533 -3.122; H -1.185 -5.726 -2.512; H 4.911 0.596 2.671; H 3.352 0.066 1.989; H 4.644 0.652 0.908; H 5.290 3.176 0.929; H 4.489 4.284 2.076; H 5.571 3.010 2.681; H 0.536 5.794 0.047; H 0.868 4.381 -0.990; H -0.247 4.232 0.391; H 0.668 4.045 2.793; H 2.352 4.533 3.122; H 1.185 5.726 2.512; H -4.781 -0.686 2.119; H -3.708 -3.218 4.183; H 4.781 0.686 -2.119; H 3.708 3.218 -4.183; H -3.138 -2.352 -2.991; H -2.744 -4.907 -0.673; H 3.138 2.352 2.991; H 2.744 4.907 0.673; H 3.033 -2.592 2.358; H 3.532 -2.131 0.699; H 2.595 -3.632 0.972; H -3.033 2.592 -2.358; H -3.532 2.131 -0.699; H -2.595 3.632 -0.972"}, "CdC13H31NP2Se2 (the monomer)": {"search": "The learned potential OrbMol-v2 relaxed 40 shaken starts, with its groups turned and its ligands swung about the metal. DFT relaxed the shape that it has in the crystal's start, and the potential's lowest. They ended within 0.3 kJ/mol.", "net_unpaired_electrons": 0, "ligand_atoms_at_bonding_distance": "Cd has 1 C and 2 Se", "dipole_D": 5.56, "symmetry_within_0.3_Å": {"symmetry_number": 1, "is_chiral": true}, "structure_Å": "Cd 1.124 1.145 -1.540; Se -1.511 1.265 -1.237; Se 2.262 -0.500 0.207; P -1.874 -0.526 0.007; P 0.636 -0.733 1.687; N -0.870 -0.885 1.192; C 2.226 2.264 -3.038; C -0.740 -2.269 -1.850; C -3.228 -1.868 -2.070; C -4.004 -1.552 1.498; C -3.451 0.898 1.788; C 0.896 -3.492 1.698; C 0.099 -2.425 3.846; C 0.481 2.000 2.214; C 2.057 0.669 3.677; C -2.048 -1.995 -1.103; C -3.523 -0.273 0.803; C 1.015 -2.279 2.625; C 0.737 0.657 2.902; H 1.559 2.537 -3.866; H 3.056 1.654 -3.417; H 2.630 3.177 -2.581; H -0.811 -3.233 -2.379; H 0.127 -2.307 -1.175; H -0.556 -1.484 -2.601; H -4.194 -1.774 -1.553; H -3.277 -2.762 -2.712; H -3.098 -0.989 -2.721; H -3.281 -1.867 2.266; H -4.152 -2.388 0.799; H -4.968 -1.361 1.998; H -4.445 1.075 2.228; H -3.120 1.824 1.297; H -2.750 0.667 2.607; H 1.163 -4.409 2.248; H 1.561 -3.405 0.827; H -0.139 -3.599 1.338; H -0.957 -2.446 3.534; H 0.227 -1.611 4.575; H 0.319 -3.373 4.363; H 0.387 2.793 2.973; H -0.436 1.991 1.606; H 1.326 2.261 1.556; H 2.907 0.785 2.986; H 2.214 -0.247 4.265; H 2.068 1.521 4.376; H -2.230 -2.823 -0.392; H -4.207 -0.009 -0.023; H 2.066 -2.173 2.950; H -0.104 0.446 3.590"}}}, "doubts": ["Some of these results are doubtful; see the notes after them."], "notes_on_the_results": {"doubts": ["One k-point may be too few for the crystal's vibrations (its gap is 3.3 eV, and their cell has forces of up to 0.04 eV/Å), so the entropy and its lowest modes are less sure.", "Free CdC13H31NP2Se2 (the monomer) has 1 mode under 15 cm⁻¹ in size. Unless it's only a group's turning, such a mode swings too far in the harmonic model, and each may overstate the pressure two to four times."]}, "run_times": ["r²SCAN single point on a molecule, to choose its spin, in VASP (100 atoms): 104 s on 32 vCPUs (AMD EPYC).", "rev-vdW-DF2 relaxation of a crystal and its cell in VASP (100 atoms): 1,400 s on 16 vCPUs (AMD EPYC).", "rev-vdW-DF2 force constants of a crystal by finite differences in VASP, 6 runs (200 atoms): 3,479 to 10,029 s each on 16 vCPUs (AMD EPYC, Intel Xeon).", "phonons and free energies from the force constants, in Phonopy (100 atoms): 3 s on 4 vCPUs (Intel Xeon).", "single points on a crystal, up to r²SCAN+rVV10, in VASP (100 atoms): 511 s on 16 vCPUs (Intel Xeon).", "single points on a crystal, up to PBE0, in VASP (100 atoms): 3,309 s on 16 vCPUs (Intel Xeon).", "rev-vdW-DF2 single point on a molecule in its crystal's shape, in VASP (100 atoms): 237 s on 32 vCPUs (AMD EPYC).", "a search of a molecule's shapes, with the learned potential OrbMol-v2, 4 runs (50 to 100 atoms): 119 to 397 s each on 8 vCPUs (AMD EPYC, Intel Xeon).", "rev-vdW-DF2 relaxation of a molecule in VASP, 2 runs (100 atoms): 1,123 to 1,816 s each on 32 vCPUs (AMD EPYC, Intel Xeon).", "rev-vdW-DF2 force constants of a molecule by finite differences in VASP, 17 runs (100 atoms): 1,738 to 4,290 s each on 32 vCPUs (AMD EPYC, Intel Xeon).", "single points on a molecule, up to r²SCAN+rVV10, in VASP (100 atoms): 856 s on 32 vCPUs (AMD EPYC).", "single points on a molecule, up to PBE0, in VASP (100 atoms): 906 s on 32 vCPUs (AMD EPYC).", "r²SCAN single point on a molecule, to choose its spin, in VASP (50 atoms): 95 s on 16 vCPUs (AMD EPYC).", "rev-vdW-DF2 relaxation of a molecule in VASP, 2 runs (50 atoms): 445 to 823 s each on 16 vCPUs (AMD EPYC).", "rev-vdW-DF2 force constants of a molecule by finite differences in VASP, 8 runs (50 atoms): 1,766 to 3,463 s each on 16 vCPUs (AMD EPYC, Intel Xeon).", "single points on a molecule, up to r²SCAN+rVV10, in VASP (50 atoms): 469 s on 16 vCPUs (Intel Xeon).", "single points on a molecule, up to PBE0, in VASP (50 atoms): 554 s on 16 vCPUs (Intel Xeon)."]}